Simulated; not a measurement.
{"formula": "Nd2(SO4)3", "space_group": "C2/c", "property": "band gap", "method": {"name": "HSE06, without phonons or spin–orbit coupling", "program": "our DFT code"}, "notes": ["HSE06's band edges were sought on its k-mesh, at points where the ground state's bands lie at or near their edges, and where its own levels pointed to a narrower gap. So a place that symmetry doesn't fix is usually taken from those bands, and is only rough.", "Real 4f levels can lie within the gap, and absorb light below it.", "Coordinates of k are in the reciprocal axes of the conventional cell.", "The remaining notes are on the crystal's structure and ground state.", "Nd is calculated as trivalent, with its 4f electrons held in the core, so their moment and levels are left out. Its PAW file is pslibrary's, regenerated with an added f projector that was set by agreement with VASP."], "caution": "The crystal's structure or ground state is in some doubt; see the notes after the results.", "values": {"band_gap_eV": 7.31, "gap_type": "indirect", "valence_top_at": "near k = (0, 0.4, 0)", "conduction_bottom_at": "Γ", "least_direct_gap_eV": 7.34, "least_direct_gap_at": "Γ"}, "structure": {"cell": {"a": 21.549, "b": 6.698, "c": 6.941, "beta": 106.97}, "sites": [["Nd", "8f", 0.1318, 0.1452, 0.1323], ["S", "4e", 0, 0.1668, 0.25], ["S", "8f", 0.1836, 0.3164, 0.6801], ["O", "8f", 0.0235, 0.2861, 0.1088], ["O", "8f", 0.0558, 0.036, 0.3561], ["O", "8f", 0.1476, 0.4968, 0.1272], ["O", "8f", 0.1525, 0.1893, 0.8047], ["O", "8f", 0.1775, 0.1939, 0.4974], ["O", "8f", 0.2489, 0.1471, 0.2091]], "relaxed_in": "r²SCAN", "starting_structure": "a measured one from the Crystallography Open Database"}, "ground_state": {"method": "r²SCAN", "program": "our DFT code", "energy_above_hull_meV_per_atom": 0, "band_gap_eV": 6.11, "magnetic_order_without_4f_moments": "none"}, "notes_on_the_results": {"notes": ["The remaining notes are on the crystal's structure and ground state.", "Learned potentials relaxed some other structures of this formula and put them higher, and DFT didn't calculate them, so one may still be lower."], "on_the_method": {"known_error": "In our tests on 19 crystals other than halides to which it gave over 6 eV, HSE06 missed the measured gap, mostly an edge of absorption, by 0.65 eV on average, and was usually too narrow."}}, "run_times": {"this_property": ["Our DFT code, HSE06 single point with band energies (34 atoms, 15 k-points, bands at 6 k-points): 4.5 min on 16 vCPUs (AMD EPYC)."]}}